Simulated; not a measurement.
{"formula": "C6H12N2O5", "space_group": "C2/c", "property": "relaxed structure and formation energy", "method": {"name": "r²SCAN+rVV10", "program": "dft", "known_error": "On molecular and organic crystals with hydrogen in our tests, none with a Hubbard U, it put 14 formation energies 0.1 eV per atom below their measured enthalpies, and made volumes 5% too small, on average. Its competing phases and elements may have used any of our builds. Put on one zero, their energies agreed within 0.13 meV per atom in nine of ten, but about one magnetic run in fifty ended in another state."}, "notes": ["The hull is built from a list of measured and predicted phases of these elements, in the same method. Most of those were relaxed by a learned potential and then loosely by DFT, which in a few left the potential's cell as it was.", "The formation energy leaves out zero-point energy, which matters with so much hydrogen, and in our tests those of compounds rich in N–H bonds lay 0.06 to 0.19 eV per atom below their measured enthalpies.", "The cohesive energy is relative to free atoms, and not to free molecules.", "An organic compound can lie far above the hull and still keep, since its bonds change only over high barriers.", "The groups are judged by their atoms' distances, and leave out bonds to metals.", "A label such as C1 counts that element's sites, in the structure's order.", "The formation energy is relative to graphite, H₂ molecules, O₂ molecules and N₂ molecules.", "Our list of phases has no other structure of this formula, so none was compared.", "In a crystal of molecules, the gap in r²SCAN+rVV10 was typically 35 to 45% narrower than by G₀W₀ in our tests."], "values": {"formation_energy_eV_per_atom": -0.544, "energy_above_hull_meV_per_atom": 166, "cohesive_energy_eV_per_atom": 4.47, "band_gap_eV": 5.94, "gap_is_direct": false, "least_direct_gap_eV": 6.03, "density_g_per_cm3": 1.57, "volume_Å3_per_atom": 8.11, "magnetic_order": "none", "covalent_groups_of_non_metals_per_formula_unit": {"C6H12N2O5": 1}, "dimensions_of_bonding": 0, "is_polar": false, "nearest_neighbours_Å": {"H–N": 1.01, "C–H": 1.09, "C–O": 1.23}, "neighbours": {"C1 and C2": "2 H at 1.09 to 1.10 Å (109° apart), 1 O at 1.42 to 1.45 Å and 1 C at 1.50 Å (O–C–C 109°)", "C3": "2 O at 1.23 and 1.35 Å and 1 N at 1.34 Å", "H1, H3, H5 and H6": "1 C at 1.09 to 1.10 Å", "H2": "1 N at 1.01 Å, facing 1 O at 2.15 Å (N–H···O 157°)", "H4": "1 N at 1.02 Å, facing 1 O at 1.82 Å (N–H···O 171°)", "O1 and O2": "2 C at 1.35 to 1.45 Å (111 to 114° apart)", "O3": "1 C at 1.23 Å", "N": "2 H at 1.01 and 1.02 Å (119° apart) and 1 C at 1.34 Å"}, "lowest_mixture_of_other_formulas": [{"formula": "(NH4)2CO3·H2O", "space_group": "Pnma", "share_of_atoms": 0.68, "formation_energy_eV_per_atom": -0.855, "structure_is_from": "OQMD"}, {"formula": "C", "share_of_atoms": 0.2}, {"formula": "H2O", "space_group": "R-3", "share_of_atoms": 0.12, "formation_energy_eV_per_atom": -1.067, "structure_is_from": "the Materials Project"}], "energy_above_that_mixture_meV_per_atom": 166}, "measured": ["Measured at 294 K: a = 14.263 Å, b = 5.141 Å, c = 12.276 Å and β = 99.39° (Li, Acta Crystallographica E, 2012; COD 2234430). The relaxed volume is 8.7% smaller. In the measured cell, the relaxed fractional coordinates put every atom but H within 0.18 Å of its measured place, and every H within 0.31 Å. A measured place of H is often rough, above all where it was found with X-rays, which hardly see H and put it too near the atom that it is bonded to.", "Measured: volume 8.88 Å³/atom (294 K, diffraction)."], "structure": {"cell": {"a": 13.913, "b": 4.997, "c": 11.844, "beta": 99.96}, "sites": [["C", "8f", 0.0658, 0.0659, 0.1999], ["C", "8f", 0.1438, 0.1086, 0.6666], ["C", "8f", 0.1634, 0.4596, 0.5409], ["H", "8f", 0.0256, 0.1712, 0.1249], ["H", "8f", 0.0494, 0.3863, 0.926], ["H", "8f", 0.1014, 0.2141, 0.2619], ["H", "8f", 0.1626, 0.2294, 0.9329], ["H", "8f", 0.1775, 0.2314, 0.7385], ["H", "8f", 0.2002, -0.013, 0.638], ["O", "4e", 0, 0.9054, 0.25], ["O", "8f", 0.1003, 0.2813, 0.5736], ["O", "8f", 0.2491, 0.4727, 0.5885], ["N", "8f", 0.1222, 0.3866, 0.9535]], "relaxed_in": "r²SCAN+rVV10", "before_relaxation": {"source": "a measured one from the Crystallography Open Database", "space_group": "C2/c", "cell": {"a": 14.263, "b": 5.141, "c": 12.276, "beta": 99.39}, "sites": [["C", "8f", 0.065, 0.0321, 0.202], ["C", "8f", 0.1416, 0.1366, 0.6699], ["C", "8f", 0.1627, 0.4721, 0.5454], ["H", "8f", 0.0317, 0.1206, 0.1372], ["H", "8f", 0.064, 0.398, 0.9343], ["H", "8f", 0.0929, 0.1628, 0.2545], ["H", "8f", 0.1571, 0.26, 0.9381], ["H", "8f", 0.1694, 0.2428, 0.7322], ["H", "8f", 0.1914, 0.0292, 0.6482], ["O", "4e", 0, 0.8767, 0.25], ["O", "8f", 0.1007, 0.3016, 0.5787], ["O", "8f", 0.2452, 0.4876, 0.5905], ["N", "8f", 0.1229, 0.3841, 0.9601]]}}, "notes_on_the_results": {"notes": ["DFT reaches this structure both by itself and after a learned potential has taken the relaxation's first steps. No distortion of lower symmetry was looked for, except any that an order of spins or orbitals brings, so the crystal may be unstable against one.", "Its volume ends 9% smaller than in the measured structure from which it began. The calculation leaves out thermal and zero-point expansion.", "The strongest bonds, judged by their lengths, form separate C₆H₁₂O₅N₂ groups, and the shortest contact between those is H–O at 1.82 Å. Between atoms other than H it is O–N at 2.84 Å.", "The relaxed crystal is itself among the listed phases, and the Materials Project or the COD lists a sample in its space group.", "No moments survive from a start with parallel spins.", "The band gap is indirect, from a point near k = (0, 0.28, 0) to the zone-boundary point k = (1, 0, 0). The least direct gap lies at the zone-boundary point k = (1, 0, 0). Here k is in the reciprocal axes of the conventional cell."]}, "run_times": {"relaxation_and_ground_state": ["The learned potential PET-MAD, first guess at the structure, which DFT may not use (50 atoms): 17 s on 4 vCPUs (Intel Xeon).", "r²SCAN+rVV10 single point, 2 runs (50 atoms, 24 k-points, spin-polarised): 10 s each on 16 vCPUs (AMD EPYC).", "r²SCAN+rVV10 relaxation, 4 runs (50 atoms): from 12 s (16 k-points, 7 steps) to 21 s (24 k-points, 15 steps) on 16 vCPUs (AMD EPYC), summing to 62 s.", "r²SCAN+rVV10 single point with band energies, 2 runs (50 atoms, 24 k-points): 8 s (bands at 14 k-points) and 14 s (bands at 64 k-points) on 16 vCPUs (AMD EPYC).", "Together these used 29 vCPU-minutes."]}}